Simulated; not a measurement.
{"formula": "YMn4S8", "space_group": "R-3m", "property": "orbital make-up of the electronic states", "method": {"name": "r²SCAN, with Löwdin's projections of the states", "program": "our DFT code", "known_error": "In our tests on 61 crystals, our DFT code and VASP agreed within 0.05 eV on a centre and 1 point on a share nine times in ten, but another choice of orbitals often changes a share by 10 to 60% of itself, and typically moves a centre by 0.1 eV, or by 0.3 for an early metal's d and 0.7 for a metal's p."}, "notes": ["Our DFT code projects the states on free atoms' orbitals, made orthogonal by Löwdin's method, and our own script averages over energy, so counts and shares are approximate.", "A shell's centre is the mean energy of the middle 80% of its filled states, over all its element's atoms, and its marks are the means around their 10% and 90% points. Its count includes its share of the bonds, so a formally empty shell has one too.", "Energies are from the Fermi level, and states are counted down to −12 eV, or −17 for Y 4d and S 3p. A shell may have gaps between its marks, so its centre is a mean and needn't be a level. Weight in a distant band can pull a mark far out, and the centre too.", "Densities of states are of both spins, and are converged to about 5%, except beside narrow peaks and in dips. Those at the Fermi level are averaged over about 0.1 eV, so beside a steep edge they take in its tail.", "The rest of the states lies in shells that aren't named, such as most elements' outer s, or in no orbital, as between the atoms. Most metals' empty p shells aren't projected on, so their neighbours' counts and shares take in part of that weight.", "The d shell of Y is wide enough to take in part of the neighbours' states, so its weight in the filled states and at the Fermi level can be too high.", "The remaining notes are on the crystal's structure and ground state.", "Without a U, r²SCAN can turn an insulating sulfide or selenide with moments into a metal, as r²SCAN did GaV₄S₈ in our tests, though most such metals had no gap in HSE06 either.", "r²SCAN can give a metal moments that are too large, or that the real one lacks, and can choose the wrong order."], "caution": "The crystal's structure or ground state is in some doubt; see the notes after the results.", "values": {"filled_shells": {"Y 4d": {"electrons_per_atom": 1.7, "centre_eV": null, "lower_mark_eV": null, "upper_mark_eV": -1.6}, "Mn 3d": {"electrons_per_atom": 5.2, "centre_eV": -3.74, "lower_mark_eV": -5.3, "upper_mark_eV": -1.8}, "S 3p": {"electrons_per_atom": 4.7, "centre_eV": -3.55, "lower_mark_eV": -5.5, "upper_mark_eV": -1.5}}, "states_at_the_fermi_level_per_eV_per_atom": 0.46, "mean_states_per_eV_per_atom_in_ranges_from_the_fermi_level": {"−1.5 to 0 eV": 0.28, "−0.3 to 0 eV": 0.31, "0 to 0.3 eV": 0.42, "0 to 1.5 eV": 0.59}, "shares_at_the_fermi_level_percent": {"S 3p": 58, "Mn 3d": 35, "Y 4d": 3, "the rest": 5}, "states_at_the_fermi_level_per_eV_per_atom_of_its_element": {"Y 4d": 0.15, "Mn 3d": 0.51, "S 3p": 0.43}}, "structure": {"cell": {"a": 7.036, "c": 19.077}, "sites": [["Y", "3a", 0, 0, 0], ["Mn", "3b", 0, 0, 0.5], ["Mn", "9d", 0.5, 0, 0.5], ["S", "6c", 0, 0, 0.234], ["S", "18h", 0.1623, 0.8377, 0.0964]], "relaxed_in": "r²SCAN", "starting_structure": "a calculated one from the Alexandria database"}, "ground_state": {"method": "r²SCAN", "program": "our DFT code", "energy_above_hull_meV_per_atom": 66, "magnetic_order": "ferrimagnetic", "kind_of_order_is_decided_in_this_method": false}, "notes_on_the_results": {"notes": ["Part of Y 4d lies far down, among the s bands, which pull its lower mark down to −13.4 eV, and can pull its centre too, which comes out at −5.11 eV, so neither is given as a value.", "Within 1.5 eV of the Fermi level the density of states, per eV and atom and averaged over about 0.1 eV, is highest (1.17) at +1.45 eV. Within 1.5 eV of the Fermi level it is lowest (0.18) at −0.85 eV.", "The remaining notes are on the crystal's structure and ground state.", "The magnetic order is undecided, since the lowest states are too close to rank with confidence.", "The Mn ions lie on a symmetry axis and, by a rough count from the net moment, may have their d level partly filled, and no run started from a Jahn–Teller distortion that alternates from ion to ion. So r²SCAN could have missed a gap that needs such a distortion, or an order of the orbitals or charges."]}, "run_times": {"this_property": ["Our DFT code, r²SCAN single point with density of states (13 atoms, 6×6×6 k-mesh, 12×12×12 k-mesh for the density of states, spin-polarised): 45 s on 16 vCPUs (AMD EPYC)."]}}